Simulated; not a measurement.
{"formula": "LiFeI4", "space_group": "P-42c", "property": "refractive index and optical absorption", "method": {"name": "r²SCAN+U+rVV10 by independent particles, moved to HSE06's gap, without excitons, local fields, phonons or spin–orbit coupling", "program": "dft", "known_error": "We have no test on magnets, and in our tests on 54 other crystals with direct gaps over 1.2 eV, it missed the refractive index measured below the gap by 3% on average."}, "notes": ["In a magnet one shift for all transitions is crude, and those within an ion's own shell, which colour many such crystals, are missing. If p, d or f levels of I form a band edge, spin–orbit coupling mixes them, which can brighten a weak or forbidden transition, though not one that parity forbids.", "Spin–orbit coupling, which is left out, narrows the band gap by an estimated 0.16 eV, and may move the onsets by as much.", "The onsets share the error of HSE06's gap. In our tests on 44 magnetic insulators of 3d metals, HSE06 missed the measured gap, mostly an edge of absorption, by 0.7 eV on average, and was usually too wide.", "Coordinates of k are in the reciprocal axes of the conventional cell.", "The remaining notes are on the crystal's structure and ground state.", "In our tests on five chlorides and bromides, the gap in r²SCAN with a U was up to 1.5 eV too narrow.", "With spin–orbit coupling a gap in r²SCAN+U+rVV10 is usually too narrow, so it needn't be nearer the real one than the gap without.", "r²SCAN+U+rVV10 can choose the wrong magnetic order, or give one to a crystal that really has none."], "structure": {"cell": {"a": 6.23, "c": 11.718}, "sites": [["Li", "2e", 0, 0, 0], ["Fe", "2b", 0.5, 0, 0.25], ["I", "8n", 0.2512, 0.2688, 0.6274]], "relaxed_in": "r²SCAN+U+rVV10 (U = 2.5 eV on Fe)", "starting_structure": "a calculated one, made by putting other elements into a structure from the Materials Project or the Crystallography Open Database and relaxing it with the learned potential PET-OMat"}, "values": {"refractive_index_at_long_wavelengths": 2.11, "electronic_permittivity": 4.47, "refractive_index_at_589_nm": 2.45, "refractive_index_at_589_nm_by_polarisation": {"across c": 2.45, "along c": 2.47}, "birefringence_at_long_wavelengths": 0.005, "birefringence_at_589_nm": 0.017, "abbe_number": null, "onset_of_direct_absorption_at_1_per_μm_eV": 2.27, "onset_above_band_gap_eV": 0.06, "onset_of_direct_absorption_at_10_per_μm_eV": 2.49, "direct_absorption_at_589_nm_per_μm": 0, "efficiency_of_an_ideal_solar_cell_0.5_μm_thick_by_direct_absorption_percent": 16.5}, "ground_state": {"method": "r²SCAN+U+rVV10", "program": "dft", "energy_above_hull_meV_per_atom": 64, "magnetic_order": "antiferromagnetic"}, "notes_on_the_results": {"notes": ["Every transition is moved up by 0.72 eV, which makes the least direct gap 2.27 eV, as in HSE06. The band gap in HSE06 is 2.21 eV, and without phonons nothing is absorbed between the two.", "The transition across r²SCAN+U+rVV10's least direct gap, at a point near k = (0.5, 0.33, 0), is weak: its Kane energy 2|p|²/m is 0.04 eV, as a mean over polarisations (0.05 across c and 0.02 along c). No transition at that point up to 3.0 eV higher has a mean Kane energy of 1 eV.", "The polarisations' onsets lie close together: their spread, from where one reaches 1 per μm to where all do, is 0.01 eV.", "Up to 9 eV, the mean ε₂, smoothed by 0.1 eV, has peaks of 4.3 at 2.7 eV, 2.6 at 5.7 eV and 6.6 at 7.9 eV.", "The mean index rises by 0.6863 from 656 to 486 nm, for an Abbe number of 2.1, which doesn't count, since the crystal absorbs at or near those wavelengths.", "Sunlight (AM1.5G) offers 10.5 mA/cm² above the band gap of 2.21 eV, of which a film 500 nm thick on a mirror, with no reflection at its front, absorbs 9.4 by direct transitions. With only the radiative loss of a perfect absorber with that gap, a film's efficiency would be 16.5%."]}, "run_times": {"this_property": ["HSE06 single point with band energies (12 atoms, 18 k-points, bands at 6 k-points, spin-polarised): 34 s on 16 vCPUs (AMD EPYC).", "r²SCAN+U+rVV10 single point with independent-particle optics (12 atoms, 100 k-points, 50-point k-mesh for the optics, 174 bands, k·p interpolation between the k-points, spin-polarised): 45 s on 16 vCPUs (AMD EPYC).", "r²SCAN+U+rVV10 single point with independent-particle optics (12 atoms, 100 k-points, 1 k-point for the optics, 36 empty bands, spin-polarised): 2.2 min on 16 vCPUs (Intel Xeon).", "Together these used 56 vCPU-minutes."]}}